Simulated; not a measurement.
{"formula": "ScRhZn4", "space_group": "F-43m", "property": "band gap", "method": {"name": "HSE06, without phonons or spin–orbit coupling, but for the values that name the coupling", "program": "dft"}, "structure": {"cell": {"a": 7.007}, "sites": [["Sc", "4a", 0, 0, 0], ["Rh", "4c", 0.25, 0.25, 0.25], ["Zn", "16e", 0.6243, 0.6243, 0.6243]], "relaxed_in": "r²SCAN", "starting_structure": "a calculated one from the Alexandria database"}, "values": {"band_gap_eV": 0.55, "gap_type": "indirect", "valence_top_at": "W", "conduction_bottom_at": "X", "least_direct_gap_eV": 0.87, "least_direct_gap_at": "W", "band_gap_with_spin_orbit_eV": 0.54}, "ground_state": {"method": "r²SCAN", "program": "dft", "energy_above_hull_meV_per_atom": 0, "band_gap_eV": 0.48, "magnetic_order": "none"}, "notes_on_the_results": {"notes": ["The gap with spin–orbit coupling is HSE06's, less the 0.01 eV that the coupling takes from the gap in r²SCAN on this structure."], "on_the_method": {"known_error": "In our tests on 13 compounds of Ru, Rh or Os without moments, to which it gave under 2.3 eV, HSE06's gap was always wider than the measured one, by 0.35 eV on average."}}, "run_times": {"this_property": ["HSE06 single point with band energies (6 atoms, 6×6×6 k-mesh, bands at 2 k-points): 24 s on 16 vCPUs (AMD EPYC).", "r²SCAN+SOC single point with band energies (6 atoms, 6×6×6 k-mesh, with a search for the band edges over many further k-points): 8 s on 16 vCPUs (AMD EPYC).", "Together these used 8.5 vCPU-minutes.", "Of these, the runs added for a study of the band edges with spin–orbit coupling (methods run: r²SCAN+SOC) used 2.1 vCPU-minutes.", "A calculation may also rest on runs that weren't added for it."]}}